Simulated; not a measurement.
{"formula": "ScSbTe3", "space_group": "Pnma", "property": "point defect", "of": {"defect": "Sc on Sb's site"}, "method": {"name": "r²SCAN+rVV10 supercell at one k-point, searched from several starting structures in PBEsol, corrected for its size, and set against HSE06's band edges", "program": "VASP 6.6.1, with our DFT code for the band edges and the permittivity, and pydefect 0.10.1 for the correction", "known_error": "This sort of defect wasn't checked systematically, but donors' levels deeper than 0.1 eV were 0.4 eV from measured ones on average, and anion vacancies' 0.6 eV; formation energies were 0.5 eV off for Schottky and Frenkel pairs, nearly all in halides, and a like calculation of neutral oxygen vacancies was 0.8 eV off."}, "notes": ["Charges from +2 to −2 were calculated, in a supercell of 60 atoms whose images lie 10.5 Å apart. There, at one mean-value k-point, away from Γ, VASP relaxed 15 defect structures with PBEsol, and then, with r²SCAN+rVV10, the best at each charge that the defect held. A relaxation stops, often at its first step in the second functional, once it is predicted to gain under 4 meV more in the first or 8 meV in the second, and that gain is counted. One that runs out of steps may have up to 50 meV left. The size correction (after Kumagai and Oba) uses a static permittivity of 19 to 35 by axis.", "Where Sc has a partly filled d or f shell, its levels are less sure, since r²SCAN misplaces such a shell.", "An electron that might trap itself beside it wasn't sought. Only the nearest neighbours are listed, so longer bonds may be left out.", "The remaining notes are on the crystal's structure and ground state.", "Without spin–orbit coupling, a narrow gap in r²SCAN+rVV10 of a compound of Sb, Te, Hg or Tl can be too wide as well as too narrow.", "With spin–orbit coupling a gap in r²SCAN+rVV10 is usually too narrow, so it needn't be nearer the real one than the gap without."], "caution": "The crystal's structure or ground state is in some doubt; see the notes after the results.", "values": {"host_band_gap_eV": 1.15, "stable_charges": [0], "transition_levels": [], "formation_energy_with_fermi_level_at_valence_band_top_eV": {"0": 0.68}, "formation_energy_with_fermi_level_in_mid_gap_eV": 0.68, "growth_for_these_energies": {"favours_the_defect": "most", "chemical_potentials_from_elements_at_0_K_eV": {"Sc": -3.28, "Sb": 0.0}, "in_equilibrium_with": ["the phases into which the crystal would decompose, in its place", "solid Sb₂Te₃ from the Materials Project", "solid Sc₂Te₃ from the Materials Project"]}}, "structure": {"cell": {"a": 10.54, "b": 4.187, "c": 14.708}, "sites": [["Sc", "4c", 0.1518, 0.25, 0.0357], ["Sb", "4c", 0.047, 0.25, 0.6447], ["Te", "4c", 0.1666, 0.25, 0.4688], ["Te", "4c", 0.2885, 0.25, 0.2102], ["Te", "4c", 0.4944, 0.25, 0.6212]], "relaxed_in": "r²SCAN+rVV10", "starting_structure": "a calculated one from the Alexandria database"}, "ground_state": {"method": "r²SCAN+rVV10", "program": "our DFT code", "energy_above_hull_meV_per_atom": 21, "magnetic_order": "none"}, "notes_on_the_results": {"notes": ["Aligned by the mean electrostatic potential, HSE06's valence-band top lies 0.16 eV below r²SCAN+rVV10's, and its conduction-band bottom 0.17 eV above r²SCAN+rVV10's, whose gap is 0.83 eV with the supercell's settings. These values leave out spin–orbit coupling, which narrows the ground state's gap by 0.16 eV. Unless it is said below, a deep level stays put while those edges move, so its depth changes by that edge's shift.", "The defect is neutral at every Fermi level, with no level in the gap.", "At a charge of 0, it has 5 Te at 2.77 to 3.03 Å, where Sb had 6 Te at 2.88 to 3.50 Å (of which 1 Te is now 4.07 Å away), and lies 0.6 Å off the site.", "These energies put the crystal 21 meV per atom above its competing phases of other formulas, which is within the functional's error, so it is taken as level with them, which narrows the chemical potentials' range or fixes them.", "The remaining notes are on the crystal's structure and ground state.", "The ground state's band edges weren't searched for again with spin–orbit coupling, so its gap with that may be too wide."]}, "run_times": {"this_property": ["Our DFT code, r²SCAN single point, 2 runs (20 atoms): 11 s (16 k-points) and 35 s (60 k-points) on 4 vCPUs.", "Our DFT code, r²SCAN single point with band energies, 2 runs (20 atoms, 48 k-points): 9 s (bands at 12 k-points) and 27 s (bands at 75 k-points) on 16 vCPUs (AMD EPYC).", "Our DFT code, r²SCAN single point with band energies (20 atoms, 32 k-points, bands at 4 k-points): 28 s on 4 vCPUs (Intel Xeon 6975P-C).", "Our DFT code, HSE06 single point with band energies (20 atoms, 24 k-points, bands at 5 k-points): 6.2 min on 32 vCPUs (AMD EPYC).", "Our DFT code, r²SCAN DFPT Γ-point phonons, permittivity and Born charges with their ground state (20 atoms, 48 k-points, 180-point k-mesh for the density and further k-points of its own for the field's response): 19 s on one H100 GPU.", "Our DFT code, r²SCAN DFPT Γ-point phonons with their ground state (20 atoms, 144 k-points): 6.0 min on 16 vCPUs (AMD EPYC).", "pydefect, finite-size charge corrections, 12 runs: 2 to 3 s each on 4 vCPUs (AMD EPYC), summing to 31 s.", "Its runs, timed or not, include those on the perfect crystal, and any on an element, but not those behind its hull of competing phases."]}}